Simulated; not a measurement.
{"series": "Impurities in place of O in the middle of the oxide, in a stack of amorphous Al₂O₃ between W(110) electrodes with 6.2 more O per nm², by the element", "what_changes": "the element", "about": "These values are gathered from the members' own records, and the series may have further members that aren't given here. A pair of members is compared in the methods that have both. The methods disagree on it if two put it in opposite orders, each by more than any stated margin, and it's otherwise too close to tell if one is within that margin. Signs are counted likewise. A percentage is null where the mean size is within the margin. Agreement between methods doesn't show that they're right.", "quantities": [{"quantity": "the formation energy at the electrode's Fermi level, with atoms from their elements, in eV", "methods_and_checks": ["Plane-wave PAW DFT, with waves that fade out about a cutoff of 510 eV and end at 561, a shifted 2×2×1 k-mesh and 0.2 eV of Gaussian smearing, extrapolated to none. The meta-GGA r²SCAN relaxed all the atoms, and so did the screened hybrid HSE06 for a defect that was put over 3.5 Å into the oxide. The other values, with the meta-GGA LAK's and the GGA PBEsol's, are single points on r²SCAN's structures. Each functional's last run had a search for lower electronic states, and a free spin unless a note says otherwise. A hybrid gives the oxide the widest gap of these, and is the least suited to the metal. Against 10 measured barriers for electrons, in stacks with stoichiometric interfaces, HSE06 was 1.34 eV off on average (42% of their size), mostly too low. That failed our check, as it did no better between like cases than predicting no change. Against 8 measured barriers for electrons, in stacks with oxidised interfaces, HSE06 was 0.80 eV off on average (25% of their size), mostly too low. That failed our check, as it did no better between like cases than predicting no change. A defect's shift of the barrier had the measured sign in 9 of 9 cases in HSE06, as a median over sites, though 7 of those medians were under 0.1 eV. No formation energy or size of a shift was checked. The cell is neutral, so any charge on the defect comes from the electrodes, whose Fermi level sets it. Every value is for this cell's 8.8 × 10¹³ defects per cm², with no correction to a lone defect. Inside the oxide that density favours smaller charges, lowers a positive defect's levels and raises a negative one's. No value has vibrations or temperature. The site lies 8.7 Å from the electrode's outer plane at interface 1, in the amorphous Al₂O₃, where O94 had three Al."], "members": [{"member": "F", "note": "Its charge state is +1 in HSE06, LAK and r²SCAN. By a continuum model that is good to about a factor of two, with a charge of +1 its periodic copies raise the formation energy by roughly 0.1 eV, against a lone defect's between the same electrodes.", "HSE06": 0.86, "LAK": 0.83, "r²SCAN": 0.89}, {"member": "N", "note": "Its charge state is −1 in HSE06, LAK and r²SCAN. In r²SCAN Al120 has left its site, 9.4 Å from the electrode's outer plane at interface 2, in the amorphous Al₂O₃, for a place 1.7 Å away and 8.2 Å from the electrode's outer plane at interface 1, in the amorphous Al₂O₃. So the values are of the defect together with that rearrangement. The values in LAK are of another structure than r²SCAN's lowest, which doesn't have the same rearrangement. In HSE06 and r²SCAN the bonding also changed over 5 Å from the defect (6 bonds), which is particular to this model, and the bands' shifts include that dipole. Atoms there moved by up to 1.6 Å, so in another cell the energy could differ by half an eV or more. By a continuum model that is good to about a factor of two, with a charge of −1 its periodic copies raise the formation energy by roughly 0.1 eV, against a lone defect's between the same electrodes.", "HSE06": 3.39, "LAK": 3.22, "r²SCAN": 3.33}], "agreement": {"margin": 0.05, "all methods": {"on_each_member's_sign": {"agree": 2, "disagree": 0}, "on_each_pair's_order": {"agree": 1, "disagree": 0}}, "LAK against HSE06": {"on_each_member's_sign": {"agree": 2, "disagree": 0}, "on_each_pair's_order": {"agree": 1, "disagree": 0}, "mean_difference": -0.1, "mean_absolute_difference_as_percent_of_the_mean_size": 4.7, "mean_absolute_difference_in_changes_between_members_as_percent_of_their_mean_size": 5.5}, "r²SCAN against HSE06": {"on_each_member's_sign": {"agree": 2, "disagree": 0}, "on_each_pair's_order": {"agree": 1, "disagree": 0}, "mean_difference": -0.015, "mean_absolute_difference_as_percent_of_the_mean_size": 2.1, "mean_absolute_difference_in_changes_between_members_as_percent_of_their_mean_size": 3.6}}}]}